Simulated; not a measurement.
{"formula": "GaSb", "crystal": "GaSb", "space_group": "F-43m", "property": "how much a point defect lowers the lattice thermal conductivity", "of": {"defect": "H on Sb's site", "site": "4c (0.25, 0.25, 0.25)", "charge": 0, "unpaired_electrons": 0, "guest's_distance_from_that_site_in_r²SCAN_Å": 1.14, "masses_amu": {"H": 1.0, "Sb": 121.8}, "1e20_per_cm3_as_percent_of_the_atoms": 0.29}, "series": ["Defects on Sb's site in GaSb, at a charge of 0, as scatterers of heat", "H on Sb's site in GaSb, at each charge, as a scatterer of heat", "H on Sb's site in different crystals, at a charge of 0, as a scatterer of heat"], "method": {"programs": "VASP 6.6.1 for the forces, phono3py 4.13 for three-phonon scattering and the Boltzmann equation, FourPhonon 1.3 for four-phonon scattering, and our own scripts for the sum over the three lowest branches, isotope scattering (by Tamura's formula), relaxations, force constants and T-matrix", "steps": ["The defect's spin and starting structure were taken from a separate search of ours in VASP, among several structures. By that search's energies in r²SCAN+rVV10, set against HSE06's band edges, this is its stable charge for Fermi levels from 0.07 to 0.37 eV above the valence-band top, in a gap of 0.88 eV.", "It was relaxed in r²SCAN in supercells of 64 and 216 sites, and from r²SCAN's structure in HSE06 and in PBEsol in 64, each at that method's own lattice constants. Since one k-point can distort a defect in the small supercell, r²SCAN relaxed it there with 4 symmetric ones, and the force that one alone then leaves was taken out of the other two methods' relaxations. Its distances and stretching constants are given for the large supercell in r²SCAN, and for the small one in the other two.", "In each of those, force constants were calculated for the guest and its first neighbours, and for any far-moved or spin-bearing atoms and their neighbours, by moves of ±0.02 Å, with symmetry used for equivalent atoms. In r²SCAN's small supercell that was done for the nearest 24 atoms, out to about the second neighbours, and every method takes the outer ones' part from there. HSE06 and PBEsol take the change from the small supercell to the large one from r²SCAN. Further out, to about 12 Å, the change in the force constants comes from the defect's strain and the pure crystal's third-order constants.", "Each phonon's rate of scattering is the T-matrix's, which holds to all orders for one defect in an endless crystal (after Mingo and others, 2010). It's averaged over the defect's orientations, multiplied by the concentration, and added to the phonon's other rates. A rate that is given for a frequency is a weighted mean over the phonons within about 12% of it, each scaled to it as the fourth power (or within about 20% and as the square, for the pure crystal's). So near a sharp resonance it can be far from the rate at that very frequency. Mass and bonds interfere, so their separate parts don't add up to the whole. A resonance here is a frequency at which one scattering channel's phase shift rises through an odd multiple of π/2, where that channel scatters as strongly as it can. It may be sharp or very broad, and is counted only if the shift goes on by at least 0.1π before it falls back. The shifts are found with the crystal's spectrum smoothed over about 0.2% of its highest frequency, so a resonance that needs a sharper feature of that spectrum, such as a flat band's edge, isn't counted. In 200 tests on coarser grids of frequencies and wavevectors, 96% gave the same result within 3%. In the others the lowest resonance moved by up to 60%, or was found on only one grid.", "The pure crystal was relaxed in each method, at 0 K and with no thermal expansion. HSE06's was relaxed in r²SCAN with the hybrid's change in the forces and stress added, as found in a supercell of 64 atoms.", "Its harmonic force constants come from moving each atom by ±0.02 Å, in r²SCAN in a supercell of 216 atoms. HSE06's and PBEsol's are those, plus the method's own difference from r²SCAN in 64 atoms. Each supercell has one k-point, away from Γ, and a cutoff of 420 eV. The host's Ga has its d shell in the PAW core. The dipoles' long-range part has VASP's Born charges in PBEsol, and the electronic permittivity in r²SCAN from our DFT code. It's multiplied by 1.07 in HSE06 and 0.92 in PBEsol, as fitted to their distant force constants.", "Its third- and fourth-order constants were fitted to the forces in small, randomly shaken supercells, in r²SCAN and in PBEsol. HSE06 has no fit of its own. It takes r²SCAN's, with the third order multiplied by 1.07, the ratio of the two methods' cubic forces in one shaken supercell.", "The conductivity is the lattice's alone, with three-phonon, four-phonon and natural isotope scattering, and is a mean over directions unless one is named. Relaxation times were summed over a mesh of 29,791 wavevectors, except in the three lowest branches, which our own script summed over 6,000 distinct ones that crowd towards Γ. There the three- and four-phonon rates are interpolated, with the three-phonon ones near Γ calculated on meshes two and four times as fine. For longer waves than were calculated, both are taken to fall as the square of the frequency. What the full solution of the Boltzmann equation adds to the relaxation times' result was taken from a mesh of 9,261 wavevectors, and the tunnelling between branches was added."], "known_error": "This method missed our pass mark against measurements at 300 K. For 11 impurities that give few free carriers, r²SCAN's added thermal resistivity is typically off by a factor of 1.6, either way, where the mark was 1.5. The worst three are off by 2.5 to 3, and the conductivity itself typically by 22%. Of 21 pairs of their samples that differ clearly, 15 are in the right order. A twelfth impurity gave no result. The change in the force constants is cut off beyond the nearest atoms, in every method alike. Against r²SCAN's own forces for a frozen sound wave, on ten dopants, that put the bonds' part of the scattering off by about 10% in the middle of the acoustic band, and by a typical factor of 1.5 (2.7 at worst) at the lowest frequencies tested, either way. Against published calculations of 12 defects, r²SCAN's added resistivity is within 40% for nine. For three shallow dopants it's about two to four times smaller than theirs, which we haven't explained."}, "results": {"r²SCAN": {"mean_conductivity_at_300_K_W_per_m_K": {"pure": 36.0, "1e17 per cm³": 35.6, "1e18 per cm³": 32.7, "1e19 per cm³": 22.1, "1e20 per cm³": 8.98, "1e21 per cm³": 2.85}, "defects_per_cm3_that_lower_it_by": {"a tenth": 1.1e+18, "half": 1.9e+19}, "with_1e20_defects_per_cm3": {"fall_at_300_K_percent": 75, "added_thermal_resistivity_at_300_K_m_K_per_kW": 83, "conductivity_at_300_K_with_part_of_the_scattering_W_per_m_K": {"the change of mass alone": 25.8, "the change of the bonds alone": 8.15}, "other_conductivities_W_per_m_K": {"at 200 K": {"pure": 58.8, "with_defects": 11.3}, "at 400 K": {"pure": 25.2, "with_defects": 7.59}, "at 600 K": {"pure": 15.2, "with_defects": 5.88}, "with boundaries that limit free paths to 20 nm, at 300 K": {"pure": 4.6, "with_defects": 2.63}, "with boundaries that limit free paths to 100 nm, at 300 K": {"pure": 11.0, "with_defects": 4.02}, "with boundaries that limit free paths to 1000 nm, at 300 K": {"pure": 23.4, "with_defects": 5.79}}, "below_which_half_of_the_heat_is_carried_by_relaxation_times_at_300_K": {"frequency_THz": {"pure": 1.2}, "free_path_nm": {"pure": 530}}, "mean_scattering_rates_of_phonons_at_300_K_per_ns": {"0.5 THz": {"by_their_mass_alone": 0.052}, "1 THz": {"by_their_mass_alone": 0.86, "in_the_pure_crystal": 2.5}, "1.5 THz": {"by_their_mass_alone": 7.2, "in_the_pure_crystal": 15}, "2 THz": {"by_their_mass_alone": 32}, "3 THz": {"by_their_mass_alone": 30, "in_the_pure_crystal": 50}}}, "lowest_resonance": {"frequency_THz": 1.2}, "the_guest's_neighbours": [{"to": "1 Ga", "distance_Å": 1.57, "stretching_constant_eV_per_Å2": 11.8}, {"to": "2 Ga", "distance_Å": 2.88, "stretching_constant_eV_per_Å2": -0.1}, {"to": "2 Sb", "distance_Å": 3.47, "stretching_constant_eV_per_Å2": 0.5}, {"to": "1 Ga", "distance_Å": 3.5, "stretching_constant_eV_per_Å2": -0.1}], "Sb's_neighbours_in_the_pure_crystal": [{"to": "4 Ga", "distance_Å": 2.66, "stretching_constant_eV_per_Å2": 5.1}], "principal_stiffnesses_against_moving_that_atom_alone_eV_per_Å2": {"H": [0.8, 0.9, 12.5], "Sb in the pure crystal": [9.4, 9.4, 9.4]}}, "PBEsol": {"mean_conductivity_at_300_K_W_per_m_K": {"pure": 29.6, "1e17 per cm³": 29.1, "1e18 per cm³": 26.3, "1e19 per cm³": 17.3, "1e20 per cm³": 7.05, "1e21 per cm³": 2.22}, "defects_per_cm3_that_lower_it_by": {"a tenth": 8.7e+17, "half": 1.7e+19}, "with_1e20_defects_per_cm3": {"fall_at_300_K_percent": 76, "added_thermal_resistivity_at_300_K_m_K_per_kW": 110, "conductivity_at_300_K_with_part_of_the_scattering_W_per_m_K": {"the change of mass alone": 21.8, "the change of the bonds alone": 6.65}, "other_conductivities_W_per_m_K": {"at 200 K": {"pure": 49.8, "with_defects": 8.87}, "at 400 K": {"pure": 20.4, "with_defects": 5.92}, "at 600 K": {"pure": 11.8, "with_defects": 4.52}, "with boundaries that limit free paths to 20 nm, at 300 K": {"pure": 4.13, "with_defects": 2.33}, "with boundaries that limit free paths to 100 nm, at 300 K": {"pure": 9.46, "with_defects": 3.38}, "with boundaries that limit free paths to 1000 nm, at 300 K": {"pure": 19.6, "with_defects": 4.55}}, "below_which_half_of_the_heat_is_carried_by_relaxation_times_at_300_K": {"frequency_THz": {"pure": 1.2}, "free_path_nm": {"pure": 420}}, "mean_scattering_rates_of_phonons_at_300_K_per_ns": {"0.5 THz": {"by_their_mass_alone": 0.062, "in_the_pure_crystal": 1.9}, "1 THz": {"by_their_mass_alone": 1.1, "in_the_pure_crystal": 3.7}, "1.5 THz": {"by_their_mass_alone": 9.4, "in_the_pure_crystal": 24}, "2 THz": {"by_their_mass_alone": 37}, "3 THz": {"by_their_mass_alone": 21, "in_the_pure_crystal": 98}}}, "lowest_resonance": {"frequency_THz": 0.91}, "the_guest's_neighbours": [{"to": "1 Ga", "distance_Å": 1.61, "stretching_constant_eV_per_Å2": 10.0}, {"to": "1 Ga", "distance_Å": 2.81, "stretching_constant_eV_per_Å2": -0.2}, {"to": "1 Ga", "distance_Å": 2.82, "stretching_constant_eV_per_Å2": -0.2}, {"to": "1 Ga", "distance_Å": 3.43, "stretching_constant_eV_per_Å2": -0.2}, {"to": "2 Sb", "distance_Å": 3.5, "stretching_constant_eV_per_Å2": 0.4}], "Sb's_neighbours_in_the_pure_crystal": [{"to": "4 Ga", "distance_Å": 2.65, "stretching_constant_eV_per_Å2": 5.1}], "principal_stiffnesses_against_moving_that_atom_alone_eV_per_Å2": {"H": [0.6, 0.8, 10.7], "Sb in the pure crystal": [9.0, 9.0, 9.0]}}}, "structure": {"host": {"cell_in_Å": {"r²SCAN": {"a": 6.136}, "PBEsol": {"a": 6.127}}, "sites_in_r²SCAN": [["Ga", "4a", 0.0, 0.0, 0.0], ["Sb", "4c", 0.25, 0.25, 0.25]], "starting_structure": "a calculated one from the Materials Project"}, "the_guest's_place_in_r²SCAN_as_fractions_of_the_cell": [0.158, 0.158, 0.118], "nearby_atoms_in_r²SCAN_in_Å_from_the_guest_with_x_along_a_and_y_in_the_plane_of_a_and_b": [["H", 0.0, 0.0, 0.0], ["Ga", -0.96, -0.96, -0.8], ["Ga", 1.58, -0.42, 2.36], ["Ga", -0.43, 1.59, 2.37], ["Sb", -2.54, 0.52, -2.3], ["Sb", 0.52, -2.54, -2.3], ["Ga", 2.37, 2.38, -1.01], ["Sb", -2.48, -2.48, 0.78], ["Sb", 3.34, -2.23, 0.91], ["Sb", -2.24, 3.35, 0.91], ["Sb", 0.51, 3.65, -2.3], ["Sb", 3.66, 0.51, -2.3], ["Ga", -1.0, 2.05, -3.82], ["Ga", 2.05, -1.0, -3.82], ["Ga", 2.08, -3.96, -0.69], ["Ga", -3.96, 2.09, -0.69], ["Sb", 0.54, -2.43, 3.86], ["Sb", -2.44, 0.54, 3.86], ["Ga", -0.98, -4.0, 2.34], ["Ga", -4.0, -0.97, 2.34]]}, "notes": {"on all the methods": ["These values are for this defect alone, spread at random, with no clusters or precipitates. The higher concentrations may be far more than the crystal can dissolve.", "In r²SCAN the guest has moved 1.1 Å off the site of the Sb that it replaces, so it isn't a plain substitution, and is more like an interstitial beside a vacancy.", "In r²SCAN the defect has less symmetry in the small supercell than in the large one. So where HSE06 and PBEsol split neighbours or stiffnesses that are alike in r²SCAN, that's probably their small supercell's doing.", "Spin–orbit coupling is left out.", "In r²SCAN, the added resistivity at 1e20 per cm³ changes by 2.7% without the finest mesh of wavevectors, by relaxation times, and by 2.2% if the second neighbours' own force constants come from the strain alone.", "In the small supercell, one k-point leaves a force of up to 0.12 eV/Å in r²SCAN on the structure that was relaxed with several. So the defect feels its periodic images strongly there, and the other methods' differences from r²SCAN are less sure.", "The pure crystal's band gap closes, or nearly so, at Γ in PBEsol. The supercells' k-points avoid Γ, and have a gap.", "The pure crystal's own force constants and scattering rates were calculated once beforehand, in 258 core-hours, which the runs below leave out."], "on r²SCAN": ["The guest is held so loosely that it would move by 0.25 Å (root mean square) along its softest direction at 300 K, against 0.10 Å in the pure crystal. Harmonic force constants describe that poorly, so these values are rough."], "on HSE06": ["The guest is held so loosely that it would move by 0.25 Å (root mean square) along its softest direction at 300 K, against 0.10 Å in the pure crystal. Harmonic force constants describe that poorly, so these values are rough."], "on PBEsol": ["The guest is held so loosely that it would move by 0.31 Å (root mean square) along its softest direction at 300 K, against 0.11 Å in the pure crystal. Harmonic force constants describe that poorly, so these values are rough."]}, "run_times": ["r²SCAN relaxation in VASP, 4 runs (64 to 216 atoms): 439 to 1,553 s each on 32 vCPUs (AMD EPYC).", "r²SCAN relaxation in VASP (64 atoms): 122 s on 16 vCPUs (AMD EPYC).", "r²SCAN force constants in VASP, 3 runs (64 atoms): 1,455 to 2,699 s each on 16 vCPUs (AMD EPYC).", "the change in the force constants, and the supercell's stability, 4 runs: 2 s each on 4 vCPUs (AMD EPYC, Intel Xeon).", "r²SCAN force constants in VASP, 12 runs (216 atoms): 1,202 to 2,191 s each on 32 vCPUs (AMD EPYC, Intel Xeon).", "the T-matrix, and the Boltzmann equation in phono3py, 3 runs: 267 to 397 s each on 16 vCPUs (AMD EPYC).", "the scattering's phase shifts, for any resonances, 3 runs: 75 to 90 s each on 16 vCPUs (AMD EPYC, Intel Xeon).", "HSE06 relaxation in VASP (64 atoms): 760 s on 16 vCPUs (Intel Xeon).", "HSE06 force constants in VASP, 4 runs (64 atoms): 1,422 to 2,305 s each on 16 vCPUs (AMD EPYC, Intel Xeon).", "PBEsol relaxation in VASP (64 atoms): 167 s on 16 vCPUs (AMD EPYC).", "PBEsol force constants in VASP (64 atoms): 2,139 s on 16 vCPUs (AMD EPYC)."]}